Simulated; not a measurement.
{"material": "amorphous Hf₀.₇Ta₀.₃O₂.₁₅ on GaN", "family": "amorphous insulators on GaN and silicon carbide", "design": {"channel": "GaN", "host": "Hf", "guest": "Ta", "share": 0.3, "nitrogen": 0}, "what": "one periodic stack of amorphous Hf₀.₇Ta₀.₃O₂.₁₅ and GaN(0001), with two interfaces", "formula": "Ga120Hf23Ta10H18N120O80", "method": "Quenched from the melt with the learned potential PET-MAD, and partly relaxed in r²SCAN with the channel's inner planes held. The barriers use this stack's line-up, HSE06 edges for the channel, and dielectric-dependent PBE0 edges for the vibrating glass. The channel is two mirrored halves, whose backs are capped with hydrogen and face each other across a gap.", "check_against_measurements": {"summary": "Barriers for holes were compared with 18 photoemission values from three groups, mostly of simple oxides on GaN. A change of insulator within one group's values was 0.63 eV off, against 1.03 eV for predicting no change, but among the metal oxides alone it was hardly better than predicting no change. Barriers for electrons failed the same check (1.6 eV off, no better than no change), and oxynitrides, the interface's own dipole and the other properties are unchecked.", "properties": {"barrier for holes": {"bar": "missed, with an error in a change of 0.63 eV, where 0.5 was allowed and predicting no change gives 1.03", "least_change_taken_as_resolved": "0.65 eV"}}, "failed": {"barrier for electrons": "an error in a change of 1.63 eV, against a bar of 0.50 and 1.60 for predicting no change"}}, "known_limit": "Against 12 measured cases on GaN and SiC, ten of this method's conduction edges were within about 0.8 eV, as often high as low. MgO's was about 3 eV too low, and that of an oxide of Al and Ti 1.5 eV too high. So a change in the barrier for electrons between insulators was no better than predicting none.", "caveats": ["By our own rule, a cell is partly crystallised if its cations' strongest Bragg peak is over half a perfect crystal's. Glassy ones have 0.15 to 0.4 of it, and some lie between.", "The hybrid's gaps of these glasses can miss those of real films by about 2 eV either way. Silica's is 9.9 eV against a measured 8.9 (Afanas'ev and Stesmans, 2000), and MgO's barriers on GaN are 2.3 eV for holes and 0.1 for electrons, against a measured 1.2 and 2.8 (Supardan and colleagues, 2019)."], "against_photoemission": "This very pair wasn't compared. In the check's HfO₂ on GaN, the barrier for holes is 0.31 eV above the median of 2 series of measurements (whose values span 1.3 eV). This design may miss by another amount.", "quench_ps": 13.8, "partly_crystallised": false, "strongest_bragg_peak_of_the_cations": 0.235, "barriers_ev": {"electrons": 1.722, "holes": 0.881}, "r2scan_gap_at_one_k_point_ev": 2.318, "largest_force_left_ev_angstrom": 0.074, "structure_from_learned_potential": {"lattice_angstrom": [[9.567, 5.524, 0.0], [-9.567, 5.524, 0.0], [0.0, 0.0, 44.525]], "sites_fractional": [["Ga", 0.9991, 0.5027, 0.6317], ["Ga", 0.1692, 0.8351, 0.628], ["Ga", 0.0038, 0.0013, 0.6302], ["Ga", 0.1675, 0.3343, 0.6285], ["Ga", 0.3308, 0.6688, 0.6244], ["Ga", 0.3365, 0.1694, 0.6288], ["Ga", 0.5023, 0.506, 0.6303], ["Ga", 0.6726, 0.8371, 0.6306], ["Ga", 0.5001, 0.0017, 0.6307], ["Ga", 0.6715, 0.3383, 0.6322], ["Ga", 0.8383, 0.6713, 0.6307], ["Ga", 0.8372, 0.1703, 0.6292], ["N", 0.1614, 0.666, 0.6139], ["N", 0.3362, 0.0029, 0.6148], ["N", 0.1687, 0.1683, 0.6155], ["N", 0.3349, 0.5009, 0.6145], ["N", 0.5045, 0.8371, 0.616], ["N", 0.5048, 0.3396, 0.6168], ["N", 0.6695, 0.6695, 0.6164], ["N", 0.8382, 0.0035, 0.6153], ["N", 0.6679, 0.169, 0.6168], ["N", 0.833, 0.502, 0.6161], ["N", 0.0037, 0.8377, 0.6149], ["N", 0.0027, 0.3379, 0.6158], ["Ga", 0.1642, 0.6659, 0.5708], ["Ga", 0.3338, 0.0002, 0.5714], ["Ga", 0.1665, 0.1662, 0.5716], ["Ga", 0.3338, 0.4991, 0.571], ["Ga", 0.5021, 0.8353, 0.5717], ["Ga", 0.5016, 0.3347, 0.5723], ["Ga", 0.6674, 0.6671, 0.5723], ["Ga", 0.8344, 0.0005, 0.5718], ["Ga", 0.6667, 0.1673, 0.5724], ["Ga", 0.8332, 0.5001, 0.5724], ["Ga", 0.0001, 0.8339, 0.5716], ["Ga", 0.0003, 0.3345, 0.5719], ["N", 0.0, 0.5, 0.5574], ["N", 0.1667, 0.8333, 0.5574], ["N", 0.0, 0.0, 0.5574], ["N", 0.1667, 0.3333, 0.5574], ["N", 0.3333, 0.6667, 0.5574], ["N", 0.3333, 0.1667, 0.5574], ["N", 0.5, 0.5, 0.5574], ["N", 0.6667, 0.8333, 0.5574], ["N", 0.5, 0.0, 0.5574], ["N", 0.6667, 0.3333, 0.5574], ["N", 0.8333, 0.6667, 0.5574], ["N", 0.8333, 0.1667, 0.5574], ["Ga", 0.0, 0.5, 0.5135], ["Ga", 0.1667, 0.8333, 0.5135], ["Ga", 0.0, 0.0, 0.5135], ["Ga", 0.1667, 0.3333, 0.5135], ["Ga", 0.3333, 0.6667, 0.5135], ["Ga", 0.3333, 0.1667, 0.5135], ["Ga", 0.5, 0.5, 0.5135], ["Ga", 0.6667, 0.8333, 0.5135], ["Ga", 0.5, 0.0, 0.5135], ["Ga", 0.6667, 0.3333, 0.5135], ["Ga", 0.8333, 0.6667, 0.5135], ["Ga", 0.8333, 0.1667, 0.5135], ["N", 0.1667, 0.6667, 0.4991], ["N", 0.3333, 1.0, 0.4991], ["N", 0.1667, 0.1667, 0.4991], ["N", 0.3333, 0.5, 0.4991], ["N", 0.5, 0.8333, 0.4991], ["N", 0.5, 0.3333, 0.4991], ["N", 0.6667, 0.6667, 0.4991], ["N", 0.8333, 1.0, 0.4991], ["N", 0.6667, 0.1667, 0.4991], ["N", 0.8333, 0.5, 0.4991], ["N", 0.0, 0.8333, 0.4991], ["N", 1.0, 0.3333, 0.4991], ["Ga", 0.1667, 0.6667, 0.4552], ["Ga", 0.3333, 1.0, 0.4552], ["Ga", 0.1667, 0.1667, 0.4552], ["Ga", 0.3333, 0.5, 0.4552], ["Ga", 0.5, 0.8333, 0.4552], ["Ga", 0.5, 0.3333, 0.4552], ["Ga", 0.6667, 0.6667, 0.4552], ["Ga", 0.8333, 1.0, 0.4552], ["Ga", 0.6667, 0.1667, 0.4552], ["Ga", 0.8333, 0.5, 0.4552], ["Ga", 0.0, 0.8333, 0.4552], ["Ga", 1.0, 0.3333, 0.4552], ["N", 0.0, 0.5, 0.4408], ["N", 0.1667, 0.8333, 0.4408], ["N", 0.0, 0.0, 0.4408], ["N", 0.1667, 0.3333, 0.4408], ["N", 0.3333, 0.6667, 0.4408], ["N", 0.3333, 0.1667, 0.4408], ["N", 0.5, 0.5, 0.4408], ["N", 0.6667, 0.8333, 0.4408], ["N", 0.5, 0.0, 0.4408], ["N", 0.6667, 0.3333, 0.4408], ["N", 0.8333, 0.6667, 0.4408], ["N", 0.8333, 0.1667, 0.4408], ["Ga", 0.0, 0.5, 0.3968], ["Ga", 0.1667, 0.8333, 0.3968], ["Ga", 0.0, 0.0, 0.3968], ["Ga", 0.1667, 0.3333, 0.3968], ["Ga", 0.3333, 0.6667, 0.3968], ["Ga", 0.3333, 0.1667, 0.3968], ["Ga", 0.5, 0.5, 0.3968], ["Ga", 0.6667, 0.8333, 0.3968], ["Ga", 0.5, 0.0, 0.3968], ["Ga", 0.6667, 0.3333, 0.3968], ["Ga", 0.8333, 0.6667, 0.3968], ["Ga", 0.8333, 0.1667, 0.3968], ["N", 0.1667, 0.6667, 0.3825], ["N", 0.3333, 1.0, 0.3825], ["N", 0.1667, 0.1667, 0.3825], ["N", 0.3333, 0.5, 0.3825], ["N", 0.5, 0.8333, 0.3825], ["N", 0.5, 0.3333, 0.3825], ["N", 0.6667, 0.6667, 0.3825], ["N", 0.8333, 1.0, 0.3825], ["N", 0.6667, 0.1667, 0.3825], ["N", 0.8333, 0.5, 0.3825], ["N", 0.0, 0.8333, 0.3825], ["N", 1.0, 0.3333, 0.3825], ["H", 0.3333, 1.0, 0.3595], ["H", 0.1667, 0.1667, 0.3595], ["H", 0.3333, 0.5, 0.3595], ["H", 0.5, 0.8333, 0.3595], ["H", 0.6667, 0.6667, 0.3595], ["H", 0.6667, 0.1667, 0.3595], ["H", 0.8333, 0.5, 0.3595], ["H", 0.0, 0.8333, 0.3595], ["H", 1.0, 0.3333, 0.3595], ["Ga", 0.9971, 0.5007, 0.0025], ["Ga", 0.161, 0.8291, 0.9982], ["Ga", 0.9951, 0.9942, 0.9992], ["Ga", 0.1607, 0.3291, 0.0006], ["Ga", 0.3302, 0.6689, 0.9993], ["Ga", 0.3232, 0.1614, 0.9985], ["Ga", 0.4966, 0.499, 0.0078], ["Ga", 0.6634, 0.8341, 0.0007], ["Ga", 0.4974, 0.9989, 0.9997], ["Ga", 0.6636, 0.3317, 0.001], ["Ga", 0.8305, 0.6638, 0.001], ["Ga", 0.83, 0.1645, 1.0], ["N", 0.1646, 0.6672, 0.015], ["N", 0.3292, 0.9982, 0.0134], ["N", 0.1611, 0.1629, 0.0142], ["N", 0.3287, 0.4992, 0.0138], ["N", 0.498, 0.8332, 0.0147], ["N", 0.4928, 0.3289, 0.0139], ["N", 0.6625, 0.667, 0.0153], ["N", 0.8316, 0.9989, 0.0143], ["N", 0.6634, 0.1648, 0.015], ["N", 0.8263, 0.4978, 0.0159], ["N", 0.9971, 0.8292, 0.0147], ["N", 0.9967, 0.3309, 0.0148], ["Ga", 0.1666, 0.6678, 0.0583], ["Ga", 0.3326, 0.9992, 0.0575], ["Ga", 0.166, 0.1656, 0.058], ["Ga", 0.3308, 0.5003, 0.0589], ["Ga", 0.4999, 0.8338, 0.0582], ["Ga", 0.499, 0.3306, 0.0589], ["Ga", 0.6681, 0.6686, 0.0594], ["Ga", 0.834, 0.0005, 0.0581], ["Ga", 0.6664, 0.1658, 0.0584], ["Ga", 0.8324, 0.4999, 0.0589], ["Ga", 0.0007, 0.8332, 0.0581], ["Ga", 0.9991, 0.3325, 0.0585], ["N", 0.0, 0.5, 0.0727], ["N", 0.1667, 0.8333, 0.0727], ["N", 0.0, 0.0, 0.0727], ["N", 0.1667, 0.3333, 0.0727], ["N", 0.3333, 0.6667, 0.0727], ["N", 0.3333, 0.1667, 0.0727], ["N", 0.5, 0.5, 0.0727], ["N", 0.6667, 0.8333, 0.0727], ["N", 0.5, 0.0, 0.0727], ["N", 0.6667, 0.3333, 0.0727], ["N", 0.8333, 0.6667, 0.0727], ["N", 0.8333, 0.1667, 0.0727], ["Ga", 0.0, 0.5, 0.1167], ["Ga", 0.1667, 0.8333, 0.1167], ["Ga", 0.0, 0.0, 0.1167], ["Ga", 0.1667, 0.3333, 0.1167], ["Ga", 0.3333, 0.6667, 0.1167], ["Ga", 0.3333, 0.1667, 0.1167], ["Ga", 0.5, 0.5, 0.1167], ["Ga", 0.6667, 0.8333, 0.1167], ["Ga", 0.5, 0.0, 0.1167], ["Ga", 0.6667, 0.3333, 0.1167], ["Ga", 0.8333, 0.6667, 0.1167], ["Ga", 0.8333, 0.1667, 0.1167], ["N", 0.1667, 0.6667, 0.131], ["N", 0.3333, 1.0, 0.131], ["N", 0.1667, 0.1667, 0.131], ["N", 0.3333, 0.5, 0.131], ["N", 0.5, 0.8333, 0.131], ["N", 0.5, 0.3333, 0.131], ["N", 0.6667, 0.6667, 0.131], ["N", 0.8333, 1.0, 0.131], ["N", 0.6667, 0.1667, 0.131], ["N", 0.8333, 0.5, 0.131], ["N", 0.0, 0.8333, 0.131], ["N", 1.0, 0.3333, 0.131], ["Ga", 0.1667, 0.6667, 0.175], ["Ga", 0.3333, 1.0, 0.175], ["Ga", 0.1667, 0.1667, 0.175], ["Ga", 0.3333, 0.5, 0.175], ["Ga", 0.5, 0.8333, 0.175], ["Ga", 0.5, 0.3333, 0.175], ["Ga", 0.6667, 0.6667, 0.175], ["Ga", 0.8333, 1.0, 0.175], ["Ga", 0.6667, 0.1667, 0.175], ["Ga", 0.8333, 0.5, 0.175], ["Ga", 0.0, 0.8333, 0.175], ["Ga", 1.0, 0.3333, 0.175], ["N", 0.0, 0.5, 0.1894], ["N", 0.1667, 0.8333, 0.1894], ["N", 0.0, 0.0, 0.1894], ["N", 0.1667, 0.3333, 0.1894], ["N", 0.3333, 0.6667, 0.1894], ["N", 0.3333, 0.1667, 0.1894], ["N", 0.5, 0.5, 0.1894], ["N", 0.6667, 0.8333, 0.1894], ["N", 0.5, 0.0, 0.1894], ["N", 0.6667, 0.3333, 0.1894], ["N", 0.8333, 0.6667, 0.1894], ["N", 0.8333, 0.1667, 0.1894], ["Ga", 0.0, 0.5, 0.2333], ["Ga", 0.1667, 0.8333, 0.2333], ["Ga", 0.0, 0.0, 0.2333], ["Ga", 0.1667, 0.3333, 0.2333], ["Ga", 0.3333, 0.6667, 0.2333], ["Ga", 0.3333, 0.1667, 0.2333], ["Ga", 0.5, 0.5, 0.2333], ["Ga", 0.6667, 0.8333, 0.2333], ["Ga", 0.5, 0.0, 0.2333], ["Ga", 0.6667, 0.3333, 0.2333], ["Ga", 0.8333, 0.6667, 0.2333], ["Ga", 0.8333, 0.1667, 0.2333], ["N", 0.1667, 0.6667, 0.2477], ["N", 0.3333, 1.0, 0.2477], ["N", 0.1667, 0.1667, 0.2477], ["N", 0.3333, 0.5, 0.2477], ["N", 0.5, 0.8333, 0.2477], ["N", 0.5, 0.3333, 0.2477], ["N", 0.6667, 0.6667, 0.2477], ["N", 0.8333, 1.0, 0.2477], ["N", 0.6667, 0.1667, 0.2477], ["N", 0.8333, 0.5, 0.2477], ["N", 0.0, 0.8333, 0.2477], ["N", 1.0, 0.3333, 0.2477], ["H", 0.3333, 1.0, 0.2706], ["H", 0.1667, 0.1667, 0.2706], ["H", 0.3333, 0.5, 0.2706], ["H", 0.5, 0.8333, 0.2706], ["H", 0.6667, 0.6667, 0.2706], ["H", 0.6667, 0.1667, 0.2706], ["H", 0.8333, 0.5, 0.2706], ["H", 0.0, 0.8333, 0.2706], ["H", 1.0, 0.3333, 0.2706], ["O", 0.3571, 0.6663, 0.717], ["O", 0.0878, 0.134, 0.9064], ["Hf", 0.7544, 0.3977, 0.805], ["Hf", 0.5045, 0.1742, 0.698], ["O", 0.4675, 0.6735, 0.8643], ["Hf", 0.6748, 0.2756, 0.8729], ["O", 0.3134, 0.1542, 0.9565], ["O", 0.2332, 0.6507, 0.7689], ["O", 0.0662, 0.2424, 0.7821], ["O", 0.3346, 0.3623, 0.8468], ["O", 0.3783, 0.5437, 0.7698], ["Ta", 0.8019, 0.6873, 0.7532], ["O", 0.9511, 0.8316, 0.8421], ["O", 0.8559, 0.1666, 0.6707], ["O", 0.2987, 0.6556, 0.6653], ["O", 0.331, 0.6887, 0.9595], ["O", 0.2692, 0.3877, 0.725], ["O", 0.6706, 0.326, 0.6744], ["O", 0.8134, 0.1639, 0.9583], ["Hf", 0.489, 0.5199, 0.876], ["O", 0.136, 0.9697, 0.8797], ["O", 0.8352, 0.4401, 0.8986], ["O", 0.5039, 0.0017, 0.9579], ["O", 0.3305, 0.9106, 0.8564], ["O", 0.1633, 0.8362, 0.9563], ["Hf", 0.2084, 0.1888, 0.7006], ["O", 0.9912, 0.9657, 0.959], ["Hf", 0.7666, 0.0726, 0.8225], ["Hf", 0.9433, 0.9731, 0.8737], ["Ta", 0.1618, 0.8943, 0.844], ["O", 0.526, 0.2965, 0.8967], ["O", 0.7164, 0.2057, 0.7943], ["O", 0.7901, 0.6038, 0.794], ["Hf", 0.1533, 0.4312, 0.7593], ["O", 0.4862, 0.5416, 0.6721], ["O", 0.5764, 0.3612, 0.7793], ["O", 0.5813, 0.2968, 0.8356], ["O", 0.7278, 0.0229, 0.7235], ["Hf", 0.4149, 0.2088, 0.8081], ["Hf", 0.3031, 0.798, 0.929], ["O", 0.861, 0.8429, 0.783], ["O", 0.326, 0.9933, 0.9156], ["O", 0.9376, 0.8296, 0.9086], ["Ta", 0.4441, 0.7258, 0.7881], ["O", 0.1936, 0.3425, 0.6706], ["Hf", 0.2458, 0.951, 0.7566], ["Hf", 0.8595, 0.4193, 0.7075], ["O", 0.8755, 0.6983, 0.6703], ["O", 0.0147, 0.1335, 0.7214], ["Hf", 0.1358, 0.9763, 0.9291], ["O", 0.1799, 0.8293, 0.6695], ["Hf", 0.8371, 0.3486, 0.9383], ["Ta", 0.1508, 0.3187, 0.9186], ["O", 0.6543, 0.087, 0.8581], ["O", 0.7904, 0.04, 0.7791], ["Ta", 0.3284, 0.5267, 0.6892], ["Hf", 0.9691, 0.0444, 0.763], ["Hf", 0.4821, 0.1726, 0.9321], ["O", 0.768, 0.8986, 0.8441], ["Ta", 0.8411, 0.0211, 0.6937], ["O", 0.0031, 0.3565, 0.9127], ["Hf", 0.6618, 0.9949, 0.9304], ["O", 0.6512, 0.3163, 0.9597], ["O", 0.6743, 0.8466, 0.9586], ["O", 0.1406, 0.0382, 0.7706], ["O", 0.4741, 0.9962, 0.6723], ["O", 0.4234, 0.9969, 0.7263], ["O", 0.0778, 0.6639, 0.8453], ["O", 0.1522, 0.821, 0.7966], ["O", 0.8744, 0.5963, 0.7285], ["O", 0.99, 0.1386, 0.8407], ["O", 0.1597, 0.7798, 0.7259], ["Hf", 0.0244, 0.8193, 0.6974], ["O", 0.7924, 0.95, 0.906], ["O", 0.8474, 0.3826, 0.8444], ["O", 0.0033, 0.4074, 0.7318], ["O", 0.1597, 0.3207, 0.9595], ["O", 0.2338, 0.0693, 0.827], ["O", 0.183, 0.01, 0.716], ["O", 0.5056, 0.8619, 0.7596], ["O", 0.8914, 0.854, 0.7273], ["O", 0.6772, 0.2404, 0.7276], ["O", 0.571, 0.9133, 0.8154], ["O", 0.333, 0.4342, 0.9077], ["O", 0.6703, 0.5868, 0.8495], ["O", 0.6338, 0.637, 0.9098], ["Hf", 0.4488, 0.4109, 0.7561], ["Ta", 0.7595, 0.7337, 0.8225], ["O", 0.3214, 0.3064, 0.7907], ["O", 0.9748, 0.4868, 0.6723], ["O", 0.4246, 0.0699, 0.7808], ["O", 0.1567, 0.4627, 0.8079], ["O", 0.0188, 0.0084, 0.673], ["Hf", 0.0249, 0.5027, 0.8766], ["Hf", 0.63, 0.0725, 0.7571], ["Hf", 0.4782, 0.8576, 0.8566], ["O", 0.7114, 0.8684, 0.6711], ["O", 0.664, 0.1701, 0.9133], ["O", 0.7928, 0.6636, 0.9612], ["O", 0.3485, 0.1809, 0.6701], ["O", 0.6194, 0.5976, 0.7426], ["O", 0.9556, 0.5031, 0.7888], ["Hf", 0.3228, 0.8186, 0.6984], ["O", 0.4092, 0.2625, 0.7238], ["O", 0.3304, 0.7218, 0.8216], ["O", 0.5936, 0.6981, 0.8023], ["Ta", 0.7735, 0.7729, 0.9321], ["Ta", 0.128, 0.6378, 0.804], ["Ta", 0.1628, 0.3146, 0.8283], ["O", 0.9693, 0.4961, 0.9629], ["O", 0.1659, 0.6552, 0.902], ["O", 0.1215, 0.3954, 0.8622], ["O", 0.4913, 0.8725, 0.9047]]}, "structure_after_r2scan": {"lattice_angstrom": [[9.567, 5.524, 0.0], [-9.567, 5.524, 0.0], [0.0, 0.0, 44.525]], "sites_fractional": [["Ga", 0.0015, 0.5035, 0.6319], ["Ga", 0.1711, 0.8345, 0.6293], ["Ga", 0.0063, 0.0046, 0.6297], ["Ga", 0.1704, 0.3343, 0.6292], ["Ga", 0.3312, 0.6661, 0.6252], ["Ga", 0.3383, 0.1691, 0.629], ["Ga", 0.5049, 0.5056, 0.63], ["Ga", 0.6749, 0.8381, 0.6304], ["Ga", 0.5016, 0.001, 0.6305], ["Ga", 0.6727, 0.3378, 0.6324], ["Ga", 0.8416, 0.6728, 0.631], ["Ga", 0.8383, 0.1721, 0.6296], ["N", 0.1638, 0.6663, 0.6142], ["N", 0.3372, 0.0019, 0.6151], ["N", 0.1723, 0.17, 0.6151], ["N", 0.3372, 0.5005, 0.6144], ["N", 0.5048, 0.8353, 0.6163], ["N", 0.5067, 0.3391, 0.6167], ["N", 0.6725, 0.6707, 0.6165], ["N", 0.8396, 0.006, 0.6152], ["N", 0.6692, 0.169, 0.6167], ["N", 0.8351, 0.5024, 0.6163], ["N", 0.0071, 0.8397, 0.6153], ["N", 0.005, 0.3383, 0.6162], ["Ga", 0.1646, 0.6661, 0.5712], ["Ga", 0.3335, 0.9999, 0.5717], ["Ga", 0.1671, 0.1668, 0.5716], ["Ga", 0.3339, 0.4991, 0.5711], ["Ga", 0.5018, 0.8348, 0.5719], ["Ga", 0.5017, 0.3345, 0.5724], ["Ga", 0.6679, 0.6673, 0.5723], ["Ga", 0.8345, 0.001, 0.5718], ["Ga", 0.6669, 0.1673, 0.5725], ["Ga", 0.8334, 0.5002, 0.5726], ["Ga", 0.0009, 0.8342, 0.5719], ["Ga", 0.0008, 0.3346, 0.5722], ["N", 0.0, 0.5, 0.5574], ["N", 0.1667, 0.8333, 0.5574], ["N", 0.0, 0.0, 0.5574], ["N", 0.1667, 0.3333, 0.5574], ["N", 0.3333, 0.6667, 0.5574], ["N", 0.3333, 0.1667, 0.5574], ["N", 0.5, 0.5, 0.5574], ["N", 0.6667, 0.8333, 0.5574], ["N", 0.5, 0.0, 0.5574], ["N", 0.6667, 0.3333, 0.5574], ["N", 0.8333, 0.6667, 0.5574], ["N", 0.8333, 0.1667, 0.5574], ["Ga", 0.0, 0.5, 0.5135], ["Ga", 0.1667, 0.8333, 0.5135], ["Ga", 0.0, 0.0, 0.5135], ["Ga", 0.1667, 0.3333, 0.5135], ["Ga", 0.3333, 0.6667, 0.5135], ["Ga", 0.3333, 0.1667, 0.5135], ["Ga", 0.5, 0.5, 0.5135], ["Ga", 0.6667, 0.8333, 0.5135], ["Ga", 0.5, 0.0, 0.5135], ["Ga", 0.6667, 0.3333, 0.5135], ["Ga", 0.8333, 0.6667, 0.5135], ["Ga", 0.8333, 0.1667, 0.5135], ["N", 0.1667, 0.6667, 0.4991], ["N", 0.3333, 1.0, 0.4991], ["N", 0.1667, 0.1667, 0.4991], ["N", 0.3333, 0.5, 0.4991], ["N", 0.5, 0.8333, 0.4991], ["N", 0.5, 0.3333, 0.4991], ["N", 0.6667, 0.6667, 0.4991], ["N", 0.8333, 1.0, 0.4991], ["N", 0.6667, 0.1667, 0.4991], ["N", 0.8333, 0.5, 0.4991], ["N", 0.0, 0.8333, 0.4991], ["N", 1.0, 0.3333, 0.4991], ["Ga", 0.1667, 0.6667, 0.4552], ["Ga", 0.3333, 1.0, 0.4552], ["Ga", 0.1667, 0.1667, 0.4552], ["Ga", 0.3333, 0.5, 0.4552], ["Ga", 0.5, 0.8333, 0.4552], ["Ga", 0.5, 0.3333, 0.4552], ["Ga", 0.6667, 0.6667, 0.4552], ["Ga", 0.8333, 1.0, 0.4552], ["Ga", 0.6667, 0.1667, 0.4552], ["Ga", 0.8333, 0.5, 0.4552], ["Ga", 0.0, 0.8333, 0.4552], ["Ga", 1.0, 0.3333, 0.4552], ["N", 0.0, 0.5, 0.4408], ["N", 0.1667, 0.8333, 0.4408], ["N", 0.0, 0.0, 0.4408], ["N", 0.1667, 0.3333, 0.4408], ["N", 0.3333, 0.6667, 0.4408], ["N", 0.3333, 0.1667, 0.4408], ["N", 0.5, 0.5, 0.4408], ["N", 0.6667, 0.8333, 0.4408], ["N", 0.5, 0.0, 0.4408], ["N", 0.6667, 0.3333, 0.4408], ["N", 0.8333, 0.6667, 0.4408], ["N", 0.8333, 0.1667, 0.4408], ["Ga", 0.0, 0.5, 0.3968], ["Ga", 0.1667, 0.8333, 0.3968], ["Ga", 0.0, 0.0, 0.3968], ["Ga", 0.1667, 0.3333, 0.3968], ["Ga", 0.3333, 0.6667, 0.3968], ["Ga", 0.3333, 0.1667, 0.3968], ["Ga", 0.5, 0.5, 0.3968], ["Ga", 0.6667, 0.8333, 0.3968], ["Ga", 0.5, 0.0, 0.3968], ["Ga", 0.6667, 0.3333, 0.3968], ["Ga", 0.8333, 0.6667, 0.3968], ["Ga", 0.8333, 0.1667, 0.3968], ["N", 0.1667, 0.6667, 0.3825], ["N", 0.3333, 1.0, 0.3825], ["N", 0.1667, 0.1667, 0.3825], ["N", 0.3333, 0.5, 0.3825], ["N", 0.5, 0.8333, 0.3825], ["N", 0.5, 0.3333, 0.3825], ["N", 0.6667, 0.6667, 0.3825], ["N", 0.8333, 1.0, 0.3825], ["N", 0.6667, 0.1667, 0.3825], ["N", 0.8333, 0.5, 0.3825], ["N", 0.0, 0.8333, 0.3825], ["N", 1.0, 0.3333, 0.3825], ["H", 0.3333, 1.0, 0.3595], ["H", 0.1667, 0.1667, 0.3595], ["H", 0.3333, 0.5, 0.3595], ["H", 0.5, 0.8333, 0.3595], ["H", 0.6667, 0.6667, 0.3595], ["H", 0.6667, 0.1667, 0.3595], ["H", 0.8333, 0.5, 0.3595], ["H", 0.0, 0.8333, 0.3595], ["H", 1.0, 0.3333, 0.3595], ["Ga", 0.9968, 0.4993, 0.002], ["Ga", 0.161, 0.8277, 0.9982], ["Ga", 0.9954, 0.993, 0.9989], ["Ga", 0.1601, 0.3273, 0.9995], ["Ga", 0.3299, 0.6671, 0.9992], ["Ga", 0.3233, 0.1602, 0.9982], ["Ga", 0.4967, 0.4983, 0.007], ["Ga", 0.6633, 0.8324, 0.0008], ["Ga", 0.4974, 0.9973, 0.9994], ["Ga", 0.6634, 0.3304, 0.0007], ["Ga", 0.8305, 0.6627, 0.0014], ["Ga", 0.8297, 0.1628, 0.9998], ["N", 0.1643, 0.6657, 0.0148], ["N", 0.3294, 0.9971, 0.0133], ["N", 0.1614, 0.1622, 0.014], ["N", 0.3279, 0.4971, 0.0136], ["N", 0.4978, 0.8318, 0.0146], ["N", 0.493, 0.3282, 0.0137], ["N", 0.6625, 0.666, 0.0154], ["N", 0.8317, 0.9976, 0.0142], ["N", 0.6633, 0.1637, 0.0148], ["N", 0.8263, 0.4963, 0.0158], ["N", 0.9975, 0.8283, 0.0148], ["N", 0.9969, 0.3296, 0.0145], ["Ga", 0.1664, 0.6676, 0.0581], ["Ga", 0.3327, 0.9991, 0.0573], ["Ga", 0.1659, 0.1657, 0.0577], ["Ga", 0.3306, 0.4999, 0.0585], ["Ga", 0.4998, 0.8337, 0.0581], ["Ga", 0.499, 0.3306, 0.0586], ["Ga", 0.6678, 0.6684, 0.0593], ["Ga", 0.834, 0.0004, 0.058], ["Ga", 0.6663, 0.1656, 0.0582], ["Ga", 0.8325, 0.4996, 0.0588], ["Ga", 0.0008, 0.8332, 0.0581], ["Ga", 0.9992, 0.3324, 0.0581], ["N", 0.0, 0.5, 0.0727], ["N", 0.1667, 0.8333, 0.0727], ["N", 0.0, 0.0, 0.0727], ["N", 0.1667, 0.3333, 0.0727], ["N", 0.3333, 0.6667, 0.0727], ["N", 0.3333, 0.1667, 0.0727], ["N", 0.5, 0.5, 0.0727], ["N", 0.6667, 0.8333, 0.0727], ["N", 0.5, 0.0, 0.0727], ["N", 0.6667, 0.3333, 0.0727], ["N", 0.8333, 0.6667, 0.0727], ["N", 0.8333, 0.1667, 0.0727], ["Ga", 0.0, 0.5, 0.1167], ["Ga", 0.1667, 0.8333, 0.1167], ["Ga", 0.0, 0.0, 0.1167], ["Ga", 0.1667, 0.3333, 0.1167], ["Ga", 0.3333, 0.6667, 0.1167], ["Ga", 0.3333, 0.1667, 0.1167], ["Ga", 0.5, 0.5, 0.1167], ["Ga", 0.6667, 0.8333, 0.1167], ["Ga", 0.5, 0.0, 0.1167], ["Ga", 0.6667, 0.3333, 0.1167], ["Ga", 0.8333, 0.6667, 0.1167], ["Ga", 0.8333, 0.1667, 0.1167], ["N", 0.1667, 0.6667, 0.131], ["N", 0.3333, 1.0, 0.131], ["N", 0.1667, 0.1667, 0.131], ["N", 0.3333, 0.5, 0.131], ["N", 0.5, 0.8333, 0.131], ["N", 0.5, 0.3333, 0.131], ["N", 0.6667, 0.6667, 0.131], ["N", 0.8333, 1.0, 0.131], ["N", 0.6667, 0.1667, 0.131], ["N", 0.8333, 0.5, 0.131], ["N", 0.0, 0.8333, 0.131], ["N", 1.0, 0.3333, 0.131], ["Ga", 0.1667, 0.6667, 0.175], ["Ga", 0.3333, 1.0, 0.175], ["Ga", 0.1667, 0.1667, 0.175], ["Ga", 0.3333, 0.5, 0.175], ["Ga", 0.5, 0.8333, 0.175], ["Ga", 0.5, 0.3333, 0.175], ["Ga", 0.6667, 0.6667, 0.175], ["Ga", 0.8333, 1.0, 0.175], ["Ga", 0.6667, 0.1667, 0.175], ["Ga", 0.8333, 0.5, 0.175], ["Ga", 0.0, 0.8333, 0.175], ["Ga", 1.0, 0.3333, 0.175], ["N", 0.0, 0.5, 0.1894], ["N", 0.1667, 0.8333, 0.1894], ["N", 0.0, 0.0, 0.1894], ["N", 0.1667, 0.3333, 0.1894], ["N", 0.3333, 0.6667, 0.1894], ["N", 0.3333, 0.1667, 0.1894], ["N", 0.5, 0.5, 0.1894], ["N", 0.6667, 0.8333, 0.1894], ["N", 0.5, 0.0, 0.1894], ["N", 0.6667, 0.3333, 0.1894], ["N", 0.8333, 0.6667, 0.1894], ["N", 0.8333, 0.1667, 0.1894], ["Ga", 0.0, 0.5, 0.2333], ["Ga", 0.1667, 0.8333, 0.2333], ["Ga", 0.0, 0.0, 0.2333], ["Ga", 0.1667, 0.3333, 0.2333], ["Ga", 0.3333, 0.6667, 0.2333], ["Ga", 0.3333, 0.1667, 0.2333], ["Ga", 0.5, 0.5, 0.2333], ["Ga", 0.6667, 0.8333, 0.2333], ["Ga", 0.5, 0.0, 0.2333], ["Ga", 0.6667, 0.3333, 0.2333], ["Ga", 0.8333, 0.6667, 0.2333], ["Ga", 0.8333, 0.1667, 0.2333], ["N", 0.1667, 0.6667, 0.2477], ["N", 0.3333, 1.0, 0.2477], ["N", 0.1667, 0.1667, 0.2477], ["N", 0.3333, 0.5, 0.2477], ["N", 0.5, 0.8333, 0.2477], ["N", 0.5, 0.3333, 0.2477], ["N", 0.6667, 0.6667, 0.2477], ["N", 0.8333, 1.0, 0.2477], ["N", 0.6667, 0.1667, 0.2477], ["N", 0.8333, 0.5, 0.2477], ["N", 0.0, 0.8333, 0.2477], ["N", 1.0, 0.3333, 0.2477], ["H", 0.3333, 1.0, 0.2706], ["H", 0.1667, 0.1667, 0.2706], ["H", 0.3333, 0.5, 0.2706], ["H", 0.5, 0.8333, 0.2706], ["H", 0.6667, 0.6667, 0.2706], ["H", 0.6667, 0.1667, 0.2706], ["H", 0.8333, 0.5, 0.2706], ["H", 0.0, 0.8333, 0.2706], ["H", 1.0, 0.3333, 0.2706], ["O", 0.3819, 0.6694, 0.7165], ["O", 0.0848, 0.1222, 0.9062], ["Hf", 0.7553, 0.3807, 0.8052], ["Hf", 0.5076, 0.1688, 0.6982], ["O", 0.4657, 0.6546, 0.8649], ["Hf", 0.6744, 0.2621, 0.8727], ["O", 0.3134, 0.1492, 0.9563], ["O", 0.2321, 0.6288, 0.7688], ["O", 0.0612, 0.2226, 0.7837], ["O", 0.3355, 0.3401, 0.8469], ["O", 0.3824, 0.5315, 0.7694], ["Ta", 0.8061, 0.6692, 0.754], ["O", 0.9484, 0.8132, 0.8425], ["O", 0.8518, 0.1769, 0.672], ["O", 0.2991, 0.6429, 0.666], ["O", 0.328, 0.6807, 0.9593], ["O", 0.272, 0.3774, 0.7251], ["O", 0.6721, 0.3209, 0.6742], ["O", 0.8098, 0.1569, 0.9583], ["Hf", 0.4885, 0.5011, 0.8766], ["O", 0.1324, 0.9551, 0.8797], ["O", 0.8338, 0.4301, 0.898], ["O", 0.5015, 0.9943, 0.9577], ["O", 0.3227, 0.8863, 0.8574], ["O", 0.1616, 0.8292, 0.9564], ["Hf", 0.2044, 0.1738, 0.7006], ["O", 0.9909, 0.9615, 0.9589], ["Hf", 0.7631, 0.0552, 0.8231], ["Hf", 0.9399, 0.9579, 0.8739], ["Ta", 0.1576, 0.8763, 0.8444], ["O", 0.5257, 0.2888, 0.8961], ["O", 0.7158, 0.1896, 0.7941], ["O", 0.7947, 0.5877, 0.7947], ["Hf", 0.1545, 0.4104, 0.7606], ["O", 0.4921, 0.533, 0.6718], ["O", 0.5761, 0.3492, 0.7803], ["O", 0.5819, 0.2799, 0.8355], ["O", 0.7338, 0.0165, 0.724], ["Hf", 0.4118, 0.1997, 0.8093], ["Hf", 0.2994, 0.7885, 0.9287], ["O", 0.8578, 0.824, 0.7836], ["O", 0.3242, 0.9863, 0.9155], ["O", 0.9344, 0.8192, 0.9094], ["Ta", 0.4439, 0.712, 0.7883], ["O", 0.1983, 0.3401, 0.6708], ["Hf", 0.2507, 0.9429, 0.757], ["Hf", 0.8654, 0.4014, 0.7074], ["O", 0.8838, 0.7047, 0.6702], ["O", 0.0134, 0.1198, 0.7226], ["Hf", 0.1339, 0.9689, 0.929], ["O", 0.1848, 0.8176, 0.6704], ["Hf", 0.834, 0.3413, 0.9381], ["Ta", 0.1475, 0.308, 0.9173], ["O", 0.6516, 0.0711, 0.8586], ["O", 0.7866, 0.0203, 0.78], ["Ta", 0.3383, 0.5204, 0.6903], ["Hf", 0.9642, 0.0236, 0.7634], ["Hf", 0.4801, 0.1653, 0.9317], ["O", 0.7656, 0.88, 0.8444], ["Ta", 0.8482, 0.029, 0.6925], ["O", 0.9975, 0.3447, 0.9127], ["Hf", 0.6594, 0.9861, 0.9302], ["O", 0.6484, 0.3102, 0.9595], ["O", 0.6716, 0.8396, 0.9588], ["O", 0.1397, 0.0241, 0.7702], ["O", 0.4801, 0.9935, 0.672], ["O", 0.4304, 0.993, 0.7264], ["O", 0.0741, 0.6463, 0.8446], ["O", 0.155, 0.8055, 0.7959], ["O", 0.8862, 0.5847, 0.728], ["O", 0.9876, 0.1217, 0.8416], ["O", 0.1765, 0.7674, 0.7275], ["Hf", 0.0272, 0.7864, 0.7006], ["O", 0.787, 0.9373, 0.9059], ["O", 0.8483, 0.3633, 0.8444], ["O", 0.0099, 0.3909, 0.7314], ["O", 0.1542, 0.3116, 0.9585], ["O", 0.2324, 0.0504, 0.8269], ["O", 0.1753, 0.989, 0.7144], ["O", 0.5015, 0.8527, 0.7608], ["O", 0.9009, 0.8353, 0.729], ["O", 0.6804, 0.2323, 0.7276], ["O", 0.5683, 0.8952, 0.8166], ["O", 0.3328, 0.42, 0.9081], ["O", 0.6666, 0.5665, 0.8495], ["O", 0.6314, 0.6243, 0.9104], ["Hf", 0.4517, 0.3981, 0.7564], ["Ta", 0.7569, 0.7155, 0.823], ["O", 0.3179, 0.2944, 0.7903], ["O", 0.9789, 0.4909, 0.6726], ["O", 0.4232, 0.0622, 0.7817], ["O", 0.1604, 0.4467, 0.8093], ["O", 0.0222, 0.0338, 0.6712], ["Hf", 0.0231, 0.4877, 0.8766], ["Hf", 0.6317, 0.0609, 0.7568], ["Hf", 0.4738, 0.8378, 0.8573], ["O", 0.7187, 0.8746, 0.6705], ["O", 0.6609, 0.1608, 0.9134], ["O", 0.7903, 0.6567, 0.9618], ["O", 0.3494, 0.1738, 0.6702], ["O", 0.6256, 0.5797, 0.7419], ["O", 0.9569, 0.4824, 0.7885], ["Hf", 0.3359, 0.8135, 0.6987], ["O", 0.4045, 0.2441, 0.7249], ["O", 0.3287, 0.7039, 0.8216], ["O", 0.5932, 0.6825, 0.8023], ["Ta", 0.7694, 0.7633, 0.9324], ["Ta", 0.1282, 0.6219, 0.8037], ["Ta", 0.162, 0.2965, 0.829], ["O", 0.9664, 0.4891, 0.9625], ["O", 0.1641, 0.6433, 0.9017], ["O", 0.1238, 0.377, 0.8643], ["O", 0.4879, 0.8606, 0.9052]]}, "definitions": "The barrier for holes is the channel's valence edge less the insulator's, and that for electrons is the insulator's conduction edge less the channel's. By our own rule, the glass's valence edge passes over one filled level for every 20 anions, which in oxides usually puts it 0.2 to 0.7 eV under the highest, and with nitrogen can put it further. Its conduction edge passes over up to as many empty levels that are spread over fewer than ten atoms.", "run_times": ["r²SCAN and HSE06 on the channel's crystal (4 atoms): 11 s on 16 vCPUs (Intel Xeon).", "melt, quench and vibrations of the glass with PET-MAD, 6 runs (104 atoms): 1,465 to 3,469 s each on 4 vCPUs (AMD EPYC, Intel Xeon).", "r²SCAN relaxation of the glass in the DFT code, 6 runs (104 atoms): 164 to 480 s each on 16 vCPUs (AMD EPYC).", "levels of the glass in the DFT code, once with HSE06 and twice with dielectric-dependent PBE0, 6 runs (104 atoms): 425 to 805 s each on 16 vCPUs (AMD EPYC, Intel Xeon).", "melt and quench of the insulator on the channel with PET-MAD, 10 runs (281 atoms): 638 to 2,534 s each on 16 vCPUs (AMD EPYC, Intel Xeon).", "r²SCAN relaxation of the stack in the DFT code, 10 runs (371 atoms): 444 to 1,851 s each on 16 vCPUs (AMD EPYC, Intel Xeon)."]}